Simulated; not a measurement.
{"formula": "Na2W2O7", "space_group": "Cmce", "property": "relaxed structure and ground state", "method": {"name": "LDA", "program": "dft", "in_general": "The crystal is relaxed with density functional theory in a plane-wave PAW code, using LDA, the local density approximation, with spin. DFT starts from a learned potential's guess (PET-MAD or PET-OMat) where that lies near the starting structure, and from the starting structure too where the guess goes far. A few collinear magnetic orders are tried wherever a moment survives, and the relaxation keeps the starting symmetry unless such an order lowers it. All this is at 0 K, for perfectly ordered crystals, without zero-point energy, spin–orbit coupling, a Hubbard U or long-range dispersion forces.", "caveats": ["Its PAW files were made for PBE, and in tests two programs' LDA formation energies typically differed by 0.01 eV per atom, and by 0.02 in oxides."]}, "values": {"volume_Å3_per_atom": 13.65, "density_g_per_cm3": 5.81, "formation_energy_eV_per_atom": -2.398, "band_gap_eV": 3.89, "least_direct_gap_eV": 3.89, "magnetic_order": "none"}, "structure": {"cell": {"a": 7.157, "b": 11.601, "c": 14.471}, "sites": [["Na", "8d", 0.2538, 0, 0], ["Na", "8f", 0, 0.17, 0.3451], ["W", "8e", 0.25, 0.4121, 0.25], ["W", "8f", 0, 0.2489, 0.585], ["O", "8f", 0, 0.1196, 0.0269], ["O", "8f", 0, 0.1259, 0.7824], ["O", "8f", 0, 0.1383, 0.5014], ["O", "16g", 0.1995, 0.0063, 0.3404], ["O", "16g", 0.2041, 0.2357, 0.6565]], "relaxed_in": "LDA", "starting_structure": "a measured one from the Crystallography Open Database", "before_relaxation": {"space_group": "Cmce", "cell": {"a": 7.216, "b": 11.899, "c": 14.716}, "sites": [["Na", "8d", 0.2493, 0, 0], ["Na", "8f", 0, 0.1741, 0.3443], ["W", "8e", 0.25, 0.4139, 0.25], ["W", "8f", 0, 0.2469, 0.5854], ["O", "8f", 0, 0.1245, 0.0289], ["O", "8f", 0, 0.1256, 0.7816], ["O", "8f", 0, 0.141, 0.5019], ["O", "16g", 0.1991, 0.0073, 0.3361], ["O", "16g", 0.2042, 0.2323, 0.6554]]}}, "measured": ["Measured at an unlisted temperature: a = 7.216 Å, b = 11.899 Å and c = 14.716 Å (Okada et al., Acta Crystallographica B 31, 1200, 1975; COD 2106575). The relaxed volume is 4.9% smaller. In the measured cell, the relaxed fractional coordinates put every atom within 0.07 Å of its measured place."], "notes_on_the_results": {"notes": ["Relaxed Na₂W₂O₇: space group Cmce, 44 atoms in the primitive cell, 13.65 Å³ per atom, 5.81 g/cm³", "Neighbours: Na1 has 6 O (2 at 2.32, 2 at 2.34 and 2 at 2.38 Å) [NaO₆ octahedron, angles 77 to 107°]. Na2 has 6 O (1 at 2.29, 4 at 2.38 and 1 at 2.54 Å). W1 has 6 O (2 at 1.74, 2 at 1.90 and 2 at 2.21 Å) [WO₆ octahedron, uneven bonds, angles 78 to 102°]. W2 has 4 O (1 at 1.74, 1 at 1.76 and 2 at 1.80 Å) [WO₄ tetrahedron]. O1 and O4 have 1 W at 1.74 Å and 2 Na at 2.32 to 2.38 Å. O2 has 2 W at 1.90 Å (140° apart) and 1 Na at 2.54 Å. O3 has 1 W at 1.76 Å and 3 Na (1 at 2.29 and 2 at 2.38 Å). O5 has 2 W at 1.80 and 2.21 Å and 1 Na at 2.38 Å. The shortest Na–Na distance is 3.47 Å, W–W 3.52 Å and Na–W 3.59 Å.", "Formation energy: −2.398 eV per atom, from bcc Na (space group Im-3m), bcc W (space group Im-3m) and O₂ molecules.", "Magnetism: no moments survive from a start with parallel spins.", "Band gap (LDA): 3.89 eV, direct, at a point near k = (0.5, 0, 0). The valence bands are as high at a point near k = (0.64, 0, 0), to within 0.01 eV. Here k is in the reciprocal axes of the conventional cell."]}, "run_times": {"this_calculation": ["The learned potential PET-MAD, first guess at the structure, which DFT may not use (44 atoms): 14 s on 4 vCPUs (AMD EPYC).", "LDA single point (44 atoms, 16 k-points, spin-polarised): 86 s on 4 vCPUs (Intel Xeon).", "LDA single point (44 atoms, 64 k-points): 8 s on 16 vCPUs (AMD EPYC).", "LDA relaxation (44 atoms, 16 k-points, 7 steps): 8 s on 16 vCPUs (AMD EPYC).", "LDA single point with band energies, 2 runs (44 atoms, 16 k-points): 13 s (bands at 47 k-points) and 21 s (bands at 36 k-points) on 16 vCPUs (AMD EPYC).", "Together these used 20 vCPU-minutes."]}}